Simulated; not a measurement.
{"formula": "CdC6O4Cl2·3H2O", "space_group": "C2/c", "property": "Bader charges", "method": {"name": "r²SCAN+rVV10, with Bader's analysis of the density", "program": "our DFT code", "known_error": "In our tests on over 100 crystals, our DFT code's and VASP's mean charges of an element differed by 0.01 e in the median, and by about 0.3 e at most, in perchlorates, where our DFT code's match a calculation with all the electrons."}, "notes": ["Sites are numbered by element in the order of the structure's list, and are given only where an element's atoms differ by 0.05 e or more.", "A Bader charge is not an oxidation state: in a salt it's usually smaller, and in an alloy it also counts how the atoms share the space.", "Our own script averages the atoms' charges, and gives any maximum of the density on a bond between two like atoms of a non-metal or metalloid to those atoms.", "The remaining notes are on the crystal's structure and ground state.", "The gap of an oxide of Zn, Cd, In or tetravalent Sn in r²SCAN+rVV10 is often half the real one."], "values": {"mean_charges_e": {"Cd": 1.43, "H": 0.64, "C": 0.63, "O": -1.22, "Cl": -0.22}, "charges_of_unlike_sites_e": {"C1": 0.08, "C2": 0.89, "C3": 0.91, "O1": -1.27, "O2": -1.21, "O3": -1.2, "O4": -1.25}, "mean_basin_volumes_Å3": {"Cd": 15.1, "H": 1.9, "C": 7.6, "O": 16.3, "Cl": 26.6}}, "structure": {"cell": {"a": 4.727, "b": 14.462, "c": 14.026, "beta": 91.37}, "sites": [["Cd", "4e", 0, 0.1089, 0.25], ["H", "8f", 0.1244, 0.2004, 0.7896], ["H", "8f", 0.1015, 0.4981, 0.8552], ["H", "8f", 0.1839, 0.0706, 0.6929], ["C", "8f", 0.0369, 0.3197, 0.4813], ["C", "8f", 0.0624, 0.2462, 0.4178], ["C", "8f", 0.2006, 0.325, 0.5655], ["O", "4e", 0, 0.8386, 0.25], ["O", "8f", 0.0995, 0.2331, 0.1533], ["O", "8f", 0.1644, 0.3837, 0.6298], ["O", "8f", 0.2155, -0.0065, 0.173], ["Cl", "8f", 0.2239, 0.4014, 0.0405]], "relaxed_in": "r²SCAN+rVV10", "starting_structure": "a measured one from the Crystallography Open Database"}, "ground_state": {"method": "r²SCAN+rVV10", "program": "our DFT code", "energy_above_hull_meV_per_atom": 218, "magnetic_order": "none"}, "notes_on_the_results": {"notes": ["The remaining notes are on the crystal's structure and ground state.", "Its volume ends 5% smaller than in the measured structure from which it began. The calculation leaves out thermal and zero-point expansion."]}, "run_times": {"this_property": ["Our DFT code, r²SCAN+rVV10 single point with Bader charges (44 atoms, 80 k-points): 23 s on 16 vCPUs (AMD EPYC)."]}}